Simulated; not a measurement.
{"material": "amorphous SiO₂/largely crystalline HfO₂ with an oxide layer of 75% Lu and 25% Sc", "family": "dipole layers between amorphous silica and largely crystalline hafnia", "design": {"dopant": "Sc", "codopant": "Lu", "share": 75}, "added_cations_1e14_per_cm2": {"Lu": 5.44, "Sc": 1.81}, "method": "Learned potentials made this structure. NEP89 quenched the two films, and PET-MAD relaxed them, and then, with every mass set to 25 u, melted the middle of the stack at 5000 K, held it at 3200 K for 4.5 ps, cooled it to 1400 K in 9 ps and then to 100 K, and relaxed it. r²SCAN at 500 eV (PAW, Γ point, dipole correction) then relaxed it for up to 12 steps, towards 0.12 eV/Å. Atoms tagged 0 stayed where the potentials put them, and those tagged 2 moved as one body. The undoped stacks' and crystalline oxides' values were calculated beforehand in the DFT code, with the same PAW files. A threshold shift is the vacuum step of a blank, which is the same stack with a layer of HfO₂, less this stack's.", "check_against_measurements": "This method missed its check: for six elements, differences between mean shifts were 0.32 V off, where 0.25 was allowed and predicting no change gives 0.44. That supports a large change's direction, and not its size. The other quantities are unchecked. No measured shift was compared for Lu. Measured with Sc alone, in other stacks: −0.05 V for a whole film of its oxide, with fixed charge taken out (Adachi et al., ECS Transactions 11(4), 157, 2007).", "limits": "There is no silicon channel, gate metal or fixed charge, and the layer was put at the interface by hand. The potentials have no explicit long-range electrostatics. PET-MAD's energies favour large dipoles more than r²SCAN's do, so it probably exaggerates differences between layers. The slab's free faces can set its gap. The melt's height is fixed by an assumed volume for each oxide, which the added thickness mostly repeats.", "note": "This is one small glass. Its step scatters from glass to glass by 0.6 to 1.2 V, depending on the layer, so only the mean of many is a prediction. A state's shares are as the DFT code divides it among the atoms, and another division would give other shares.", "zero_of_the_shifts": "The blank only adds HfO₂ to HfO₂, which should shift nothing, yet its vacuum step lies 0.26 ± 0.05 V from that of the stack with no layer, for an unknown cause. So the zero of these shifts is unsure by about that much, and those from the blank were mostly more negative than the measured ones. This layer's mean shift is negative from the blank and positive from the stack with no layer, so the calculation doesn't show which way it moves a threshold.", "threshold_shift_of_all_cells_V": {"mean": -0.256, "standard_error": 0.078, "cells": 124, "mean_from_the_stack_with_no_layer": 0.012}, "r2SCAN": {"vacuum_step_hafnia_less_silica_eV": -1.531, "slab_gap_eV": 4.125, "highest_filled_state_shares": {"Si": 0.03, "O": 0.94, "Hf": 0.0, "Sc": 0.02, "Lu": 0.01}, "lowest_empty_state_shares": {"Si": 0.0, "O": 0.39, "Hf": 0.61, "Sc": 0.0, "Lu": 0.0}, "threshold_shift_V": 0.264, "largest_force_left_eV_per_angstrom": 0.465, "dopants": {"Lu": {"effective_coordination_number": 5.16, "oxygen_bond_angstrom": 2.209, "share_of_its_oxygens_on_Si": 0.5, "share_of_its_oxygens_on_Hf": 0.57}, "Sc": {"effective_coordination_number": 4.48, "oxygen_bond_angstrom": 2.041, "share_of_its_oxygens_on_Si": 0.9, "share_of_its_oxygens_on_Hf": 0.1}}, "Si_O_Si_bridges": 38, "oxygens_on_one_Si": 19, "O_O_bonds": 0}, "structure_from_the_learned_potentials": {"cell_angstrom": [10.5, 10.5, 29.0], "elements": "Si O Si O O O O O O Si O O Si O O O Si O O O Si O O O Si O O O O O Si O Si Si Si Si Si Si O O O O O Si Si O O O Si O O Si O Si Si O O Si O Si O O O O Si O O O O O Si O O O O Hf O O O O Hf O O Hf O Hf Hf O O O O O Hf O Hf O Hf O Hf Hf Hf O Hf O Hf O Hf O Hf O O Hf O O Hf O Hf O O O O O O Hf Hf Hf Hf O O O O Hf O O O O O O O O O Hf O O O O O Sc Lu O O O Lu O Lu Sc Lu O O O Lu Lu O O", "tags": "11010110011110111000000011111010111100011100100100101001100110111001000112222112122212121111211211121212221122211211221112111221122222221111221211111111111111111111", "positions_angstrom": [[9.531, 0.702, 11.248], [8.843, 0.425, 12.662], [9.562, 9.841, 6.723], [8.136, 6.32, 12.786], [8.583, 8.67, 6.115], [0.918, 5.837, 10.941], [2.688, 0.254, 13.785], [3.155, 3.699, 8.278], [9.185, 4.072, 6.018], [2.311, 6.575, 10.988], [2.84, 0.136, 10.364], [10.083, 9.873, 10.466], [7.724, 7.688, 9.878], [2.905, 9.26, 8.011], [4.352, 8.464, 10.071], [5.25, 3.274, 15.165], [2.966, 9.246, 9.635], [1.441, 1.63, 7.714], [7.373, 2.01, 6.198], [2.531, 6.176, 7.728], [7.741, 3.559, 6.649], [5.068, 5.57, 8.008], [2.299, 7.861, 5.788], [6.284, 1.317, 8.469], [2.221, 1.05, 15.169], [1.288, 3.116, 9.988], [9.332, 7.525, 10.048], [7.119, 2.577, 13.36], [8.065, 9.544, 15.166], [8.574, 0.166, 7.74], [6.48, 9.771, 15.608], [7.752, 3.458, 8.305], [5.435, 8.71, 11.295], [7.347, 2.281, 9.396], [6.16, 3.132, 12.168], [6.442, 2.257, 14.858], [7.122, 0.737, 7.213], [2.515, 6.272, 6.111], [0.587, 4.054, 7.734], [5.462, 8.52, 15.257], [5.934, 4.738, 17.332], [3.413, 5.768, 10.09], [2.121, 0.061, 5.81], [1.067, 1.28, 6.145], [6.725, 6.154, 12.026], [4.037, 5.784, 5.634], [10.129, 0.573, 5.811], [1.703, 8.152, 10.298], [3.575, 5.255, 8.562], [0.416, 9.106, 7.235], [5.942, 4.759, 12.4], [7.108, 8.424, 6.814], [4.731, 2.47, 12.468], [5.492, 5.781, 6.448], [1.964, 9.177, 6.685], [6.957, 8.887, 10.726], [4.745, 9.769, 12.283], [1.657, 3.068, 8.45], [7.347, 8.009, 8.374], [0.892, 2.943, 11.553], [7.045, 6.301, 10.424], [6.373, 9.893, 6.655], [5.628, 7.375, 12.316], [2.896, 6.916, 12.419], [10.462, 8.376, 10.891], [0.985, 2.749, 5.436], [1.237, 5.369, 5.562], [8.596, 1.532, 10.146], [6.233, 7.219, 6.182], [6.572, 4.59, 6.122], [0.334, 4.105, 6.133], [6.387, 9.886, 17.236], [7.233, 7.106, 19.936], [2.119, 8.447, 21.744], [0.356, 3.514, 23.559], [3.868, 7.333, 22.03], [5.613, 5.927, 21.545], [0.355, 1.627, 19.873], [2.046, 7.16, 17.816], [7.372, 0.707, 23.496], [7.388, 8.486, 18.425], [3.864, 3.518, 23.557], [0.362, 0.705, 23.501], [3.861, 2.082, 22.032], [0.259, 5.995, 14.277], [0.368, 7.331, 22.037], [2.205, 5.852, 19.381], [7.359, 3.516, 23.555], [3.949, 1.896, 19.979], [5.625, 7.3, 17.825], [7.244, 4.595, 19.513], [10.163, 3.772, 12.149], [9.11, 4.666, 23.132], [2.65, 8.029, 15.436], [5.748, 6.286, 16.026], [2.106, 0.67, 21.547], [5.57, 0.729, 19.363], [9.097, 4.465, 17.751], [7.437, 3.205, 17.93], [2.11, 4.665, 23.132], [9.006, 0.717, 19.44], [5.611, 3.198, 21.737], [0.195, 8.241, 18.119], [3.86, 5.957, 23.498], [0.358, 2.08, 22.03], [3.874, 8.766, 23.559], [9.019, 5.667, 19.416], [0.335, 7.138, 19.855], [5.613, 4.667, 23.126], [7.367, 8.766, 23.557], [5.618, 8.45, 21.735], [2.292, 0.811, 19.393], [4.019, 10.042, 19.038], [9.111, 5.926, 21.551], [5.503, 5.786, 19.314], [0.583, 1.04, 15.265], [9.121, 9.918, 23.128], [9.121, 8.448, 21.743], [0.462, 4.574, 19.548], [9.209, 1.987, 17.901], [3.074, 0.326, 16.354], [0.372, 8.763, 23.564], [7.511, 6.561, 15.42], [0.36, 3.334, 18.004], [1.505, 6.423, 15.779], [7.363, 2.082, 22.026], [5.62, 9.915, 23.127], [7.408, 1.978, 19.774], [8.886, 7.135, 18.077], [5.615, 0.674, 21.545], [7.359, 5.959, 23.504], [7.367, 7.333, 22.031], [3.864, 0.707, 23.5], [2.109, 3.194, 21.747], [9.116, 0.673, 21.54], [2.104, 5.922, 21.549], [7.195, 9.944, 19.747], [5.643, 2.088, 17.846], [3.853, 6.97, 19.952], [1.464, 4.711, 16.941], [0.362, 5.955, 23.509], [2.119, 9.916, 23.132], [1.495, 9.738, 18.404], [9.11, 3.2, 21.738], [0.032, 7.759, 16.163], [6.025, 0.666, 14.884], [3.768, 4.685, 18.826], [3.309, 0.999, 12.095], [9.122, 0.946, 14.648], [4.077, 5.808, 14.923], [6.541, 2.945, 10.615], [10.344, 7.977, 12.428], [3.67, 3.932, 13.788], [2.118, 2.285, 18.043], [3.916, 3.181, 17.139], [10.11, 5.699, 12.396], [9.078, 7.594, 14.52], [2.28, 2.998, 12.386], [9.208, 9.624, 18.254], [7.737, 2.4, 15.826], [3.837, 8.272, 13.758], [3.38, 8.99, 17.276], [0.46, 1.384, 11.617], [2.747, 2.641, 15.209]]}, "structure_after_r2SCAN": {"cell_angstrom": [10.5, 10.5, 29.0], "elements": "Si O Si O O O O O O Si O O Si O O O Si O O O Si O O O Si O O O O O Si O Si Si Si Si Si Si O O O O O Si Si O O O Si O O Si O Si Si O O Si O Si O O O O Si O O O O O Si O O O O Hf O O O O Hf O O Hf O Hf Hf O O O O O Hf O Hf O Hf O Hf Hf Hf O Hf O Hf O Hf O Hf O O Hf O O Hf O Hf O O O O O O Hf Hf Hf Hf O O O O Hf O O O O O O O O O Hf O O O O O Sc Lu O O O Lu O Lu Sc Lu O O O Lu Lu O O", "tags": "11010110011110111000000011111010111100011100100100101001100110111001000112222112122212121111211211121212221122211211221112111221122222221111221211111111111111111111", "positions_angstrom": [[9.309, 0.647, 11.228], [8.618, 0.309, 12.629], [9.562, 9.841, 6.723], [8.048, 6.388, 12.853], [8.583, 8.67, 6.115], [1.142, 5.72, 11.206], [2.262, 0.278, 13.445], [3.155, 3.699, 8.278], [9.185, 4.072, 6.018], [2.399, 6.659, 11.057], [2.619, 0.163, 10.241], [9.974, 9.867, 10.446], [7.668, 7.731, 9.9], [2.905, 9.26, 8.011], [4.292, 8.533, 10.095], [4.978, 3.213, 14.982], [2.898, 9.235, 9.621], [1.441, 1.63, 7.714], [7.373, 2.01, 6.198], [2.531, 6.176, 7.728], [7.741, 3.559, 6.649], [5.068, 5.57, 8.008], [2.299, 7.861, 5.788], [6.284, 1.317, 8.469], [1.852, 0.866, 14.966], [1.287, 3.053, 9.983], [9.283, 7.498, 10.084], [6.878, 2.614, 13.17], [7.795, 9.336, 15.212], [8.574, 0.166, 7.74], [6.2, 9.762, 15.433], [7.752, 3.458, 8.305], [5.362, 8.797, 11.333], [7.242, 2.332, 9.388], [5.932, 3.271, 12.024], [6.241, 2.317, 14.668], [7.122, 0.737, 7.213], [2.515, 6.272, 6.111], [0.587, 4.054, 7.734], [5.224, 8.583, 14.961], [5.366, 4.893, 17.223], [3.452, 5.836, 10.088], [2.121, 0.061, 5.81], [1.067, 1.28, 6.145], [6.641, 6.252, 12.051], [4.037, 5.784, 5.634], [10.129, 0.573, 5.811], [1.654, 8.122, 10.234], [3.575, 5.255, 8.562], [0.416, 9.106, 7.235], [5.818, 4.876, 12.367], [7.108, 8.424, 6.814], [4.464, 2.63, 12.227], [5.492, 5.781, 6.448], [1.964, 9.177, 6.685], [6.881, 8.952, 10.697], [4.631, 9.931, 12.221], [1.657, 3.068, 8.45], [7.347, 8.009, 8.374], [0.608, 2.991, 11.462], [7.005, 6.348, 10.46], [6.373, 9.893, 6.655], [5.609, 7.49, 12.329], [2.969, 7.247, 12.421], [10.429, 8.391, 10.857], [0.985, 2.749, 5.436], [1.237, 5.369, 5.562], [8.389, 1.506, 10.177], [6.233, 7.219, 6.182], [6.572, 4.59, 6.122], [0.334, 4.105, 6.133], [5.955, 9.96, 17.035], [6.857, 7.272, 19.725], [1.671, 8.615, 21.56], [-0.092, 3.682, 23.375], [3.42, 7.501, 21.847], [5.165, 6.095, 21.361], [-0.082, 1.785, 19.692], [1.644, 7.204, 17.724], [6.924, 0.875, 23.312], [6.991, 8.62, 18.212], [3.416, 3.686, 23.374], [-0.086, 0.873, 23.318], [3.413, 2.25, 21.849], [0.041, 5.797, 14.362], [-0.08, 7.498, 21.854], [1.725, 5.857, 19.245], [6.911, 3.684, 23.371], [3.506, 2.054, 19.805], [5.129, 7.441, 17.649], [6.823, 4.764, 19.301], [9.859, 3.907, 11.842], [8.662, 4.834, 22.948], [3.024, 7.529, 15.51], [4.98, 6.423, 15.858], [1.658, 0.838, 21.364], [5.15, 0.94, 19.192], [8.744, 4.549, 17.617], [6.996, 3.369, 17.736], [1.661, 4.833, 22.949], [8.53, 0.82, 19.286], [5.163, 3.366, 21.554], [-0.184, 8.346, 17.881], [3.412, 6.125, 23.315], [-0.091, 2.248, 21.846], [3.426, 8.934, 23.375], [8.594, 5.831, 19.209], [-0.169, 7.254, 19.64], [5.164, 4.835, 22.943], [6.919, 8.934, 23.373], [5.17, 8.618, 21.552], [1.892, 0.901, 19.233], [3.628, 10.225, 18.882], [8.662, 6.094, 21.368], [5.043, 5.921, 19.149], [0.24, 0.901, 15.128], [8.672, 10.086, 22.944], [8.673, 8.616, 21.56], [-0.04, 4.644, 19.555], [8.758, 2.068, 17.77], [2.662, -0.242, 15.857], [-0.076, 8.931, 23.381], [6.8, 6.387, 15.325], [-0.076, 3.329, 18.05], [1.392, 6.255, 15.782], [6.915, 2.25, 21.842], [5.172, 10.083, 22.944], [6.969, 2.145, 19.613], [8.457, 7.234, 17.7], [5.167, 0.841, 21.361], [6.91, 6.127, 23.321], [6.919, 7.501, 21.848], [3.416, 0.875, 23.317], [1.661, 3.362, 21.563], [8.668, 0.841, 21.357], [1.656, 6.09, 21.365], [6.76, 10.103, 19.528], [5.229, 2.251, 17.664], [3.386, 7.146, 19.746], [1.177, 4.789, 17.192], [-0.086, 6.123, 23.326], [1.671, 10.084, 22.949], [1.126, 9.78, 18.327], [8.662, 3.368, 21.555], [-0.041, 7.819, 15.953], [6.006, 0.681, 14.654], [3.355, 4.753, 18.868], [3.087, 1.125, 11.846], [8.76, 0.771, 14.629], [3.226, 5.095, 15.43], [6.373, 3.092, 10.501], [10.454, 7.936, 12.373], [3.299, 3.75, 13.763], [1.688, 2.251, 17.798], [3.475, 3.453, 16.959], [10.063, 5.802, 12.398], [8.62, 7.244, 14.813], [1.924, 2.938, 12.412], [8.82, 9.711, 18.141], [7.47, 2.543, 15.69], [3.388, 8.86, 13.796], [3.06, 8.852, 17.406], [0.157, 1.45, 11.585], [2.473, 2.378, 15.158]]}, "run_times": ["melt and quench of 2 cells with the learned potential PET-MAD, 64 runs (164 atoms): 2,024 to 5,140 s each on 4 vCPUs (AMD EPYC, Intel Xeon).", "r²SCAN relaxation, 128 runs (164 atoms): 130 to 1,020 s each on 16 vCPUs (AMD EPYC, Intel Xeon).", "HSE06 single point, 4 runs (164 atoms): 425 to 596 s each on 16 vCPUs (AMD EPYC)."]}